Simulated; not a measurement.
{"formula": "KYP2S6", "space_group": "P-1", "property": "electric field gradients and quadrupole couplings", "method": {"name": "r²SCAN", "program": "dft", "known_error": "In our tests on 74 crystals, 83 quadrupole couplings of various elements lay typically 10% from the measured ones, and within 25% four times in five, though small ones can be far off."}, "notes": ["The gradients are for atoms at rest. Vzz is the tensor's principal value of largest size. A coupling is the size of eQVzz/h, for the isotope's tabulated quadrupole moment Q (Stone, IAEA, INDC(NDS)-0833, 2021). A site's number counts its element's sites in the structure's order.", "The remaining notes are on the crystal's structure and ground state.", "The gap in r²SCAN is typically 20 to 30% too narrow, by our tests."], "values": {"sites": {"K": {"Vzz_1e21_V_per_m2": 0.74, "asymmetry": 0.55, "Vzz_axis": "at 58° to its shortest bond (to S)", "isotope": "39K", "quadrupole_coupling_size_MHz": 1.08, "highest_NQR_line_MHz": 0.568}, "Y": {"Vzz_1e21_V_per_m2": 5.52, "asymmetry": 0.39}, "P1": {"Vzz_1e21_V_per_m2": 0.55, "asymmetry": 0.49}, "P2": {"Vzz_1e21_V_per_m2": 1.27, "asymmetry": 0.15}, "S1": {"Vzz_1e21_V_per_m2": 17.9, "asymmetry": 0.29, "isotope": "33S", "quadrupole_coupling_size_MHz": 30.0, "highest_NQR_line_MHz": 15.2}, "S2": {"Vzz_1e21_V_per_m2": 17.4, "asymmetry": 0.26, "isotope": "33S", "quadrupole_coupling_size_MHz": 29.2, "highest_NQR_line_MHz": 14.8}, "S3": {"Vzz_1e21_V_per_m2": 18.1, "asymmetry": 0.26, "isotope": "33S", "quadrupole_coupling_size_MHz": 30.3, "highest_NQR_line_MHz": 15.3}, "S4": {"Vzz_1e21_V_per_m2": 17.3, "asymmetry": 0.03, "isotope": "33S", "quadrupole_coupling_size_MHz": 29.0, "highest_NQR_line_MHz": 14.5}, "S5": {"Vzz_1e21_V_per_m2": 17.3, "asymmetry": 0.32, "isotope": "33S", "quadrupole_coupling_size_MHz": 29.0, "highest_NQR_line_MHz": 14.8}, "S6": {"Vzz_1e21_V_per_m2": 18.3, "asymmetry": 0.22, "isotope": "33S", "quadrupole_coupling_size_MHz": 30.7, "highest_NQR_line_MHz": 15.5}}}, "structure": {"cell": {"a": 7.116, "b": 7.31, "c": 9.282, "alpha": 86.38, "beta": 88.01, "gamma": 89.61}, "sites": [["K", "2i", 0.0258, 0.097, 0.2457], ["Y", "2i", 0.4684, 0.6184, 0.2412], ["P", "2i", 0.1512, 0.5274, 0.5263], ["P", "2i", 0.4425, 0.8908, 0.9352], ["S", "2i", 0.16, 0.5043, 0.7441], ["S", "2i", 0.2139, 0.7769, 0.4343], ["S", "2i", 0.2131, 0.7916, 0.0491], ["S", "2i", 0.3217, 0.3373, 0.4376], ["S", "2i", 0.3585, 0.3124, 0.0513], ["S", "2i", 0.406, 0.0133, 0.7383]], "relaxed_in": "r²SCAN", "starting_structure": "a guess, made by putting other elements into another crystal's structure, and relaxing or resizing it with learned potentials"}, "ground_state": {"method": "r²SCAN", "program": "dft", "energy_above_hull_meV_per_atom": 0, "magnetic_order": "none"}, "run_times": {"this_property": ["r²SCAN single point with electric field gradients (20 atoms, 80 k-points): 16 s on 16 vCPUs (Intel Xeon)."]}}